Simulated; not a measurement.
{"formula": "LiRhGeO4", "space_group": "Imma", "property": "Bader charges", "method": {"name": "r²SCAN, with Bader's analysis of the density", "program": "our DFT code", "known_error": "In our tests on over 100 crystals, our DFT code's and VASP's mean charges of an element differed by 0.01 e in the median, and by about 0.3 e at most, in perchlorates, where our DFT code's match a calculation with all the electrons."}, "notes": ["Sites are numbered by element in the order of the structure's list, and are given only where an element's atoms differ by 0.05 e or more.", "A Bader charge is not an oxidation state: in a salt it's usually smaller, and in an alloy it also counts how the atoms share the space.", "Our own script averages the atoms' charges, and gives any maximum of the density on a bond between two like atoms of a non-metal or metalloid to those atoms.", "The remaining notes are on the crystal's structure and ground state.", "In our tests on compounds of Rh, Ir, Pd, Pt or Au with oxygen or a halogen, the gap in r²SCAN was typically 30 to 50% narrower than HSE06's, which may itself be too wide."], "structure": {"cell": {"a": 5.756, "b": 6.047, "c": 8.353}, "sites": [["Li", "4e", 0, 0.25, 0.6229], ["Rh", "4a", 0, 0, 0], ["Ge", "4c", 0.25, 0.25, 0.25], ["O", "8h", 0, 0.0354, 0.2441], ["O", "8i", 0.2343, 0.25, 0.0254]], "relaxed_in": "r²SCAN", "starting_structure": "a calculated one from the Materials Project"}, "values": {"mean_charges_e": {"Li": 0.91, "Rh": 1.34, "Ge": 2.45, "O": -1.18}, "charges_of_unlike_sites_e": {"O1": -1.23, "O2": -1.12}, "mean_basin_volumes_Å3": {"Li": 3.3, "Rh": 12.2, "Ge": 6.3, "O": 12.7}}, "ground_state": {"method": "r²SCAN", "program": "our DFT code", "energy_above_hull_meV_per_atom": 0, "magnetic_order": "none"}, "run_times": {"this_property": ["Our DFT code, r²SCAN single point with Bader charges (14 atoms, 288 k-points): 35 s on 4 vCPUs (Intel Xeon)."]}}